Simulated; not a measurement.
{"formula": "Cs2ThBr4Cl2", "space_group": "C2/m", "property": "refractive index and optical absorption", "method": {"name": "r²SCAN+rVV10 by independent particles, moved to HSE06's gap, without excitons, local fields, phonons or spin–orbit coupling", "program": "dft", "known_error": "In our tests on 54 crystals with direct gaps over 1.2 eV, it missed the refractive index measured below the gap by 3% on average, while Abbe numbers were about a quarter too high, and absorption near the edge was often only half the measured."}, "notes": ["The onsets rest on HSE06's gap, which is too narrow in such halides, and leave out excitons, which lower a real edge and so take back part of that error. In our tests on five, that gap lay from 1.5 eV under the measured edge of absorption to 0.3 above it.", "The remaining notes are on the crystal's structure and ground state.", "The gap of a halide in r²SCAN+rVV10 is typically 25 to 35% too narrow, by our tests."], "caution": "Some of these results are doubtful; see the notes after them.", "values": {"refractive_index_at_long_wavelengths": 1.78, "electronic_permittivity": 3.18, "refractive_index_at_589_nm": 1.82, "refractive_index_at_589_nm_by_polarisation": {"perpendicular to the bc plane": 1.8, "along b": 1.83, "along c": 1.83}, "birefringence_at_long_wavelengths": 0.027, "birefringence_at_589_nm": 0.032, "abbe_number": 33, "onset_of_direct_absorption_at_1_per_μm_eV": 5.5, "onset_above_band_gap_eV": 0.24, "onset_of_direct_absorption_at_10_per_μm_eV": 5.74, "direct_absorption_at_589_nm_per_μm": 0, "efficiency_of_an_ideal_solar_cell_0.5_μm_thick_by_direct_absorption_percent": 0.0}, "structure": {"cell": {"a": 13.338, "b": 7.813, "c": 7.875, "beta": 126.5}, "sites": [["Cs", "4i", 0.2493, 0, 0.7598], ["Th", "2a", 0, 0, 0], ["Br", "8j", 0.0119, 0.2564, 0.2673], ["Cl", "4i", 0.2477, 0, 0.2244]], "relaxed_in": "r²SCAN+rVV10", "starting_structure": "a calculated one, made by putting other elements into a structure from the Materials Project or the Crystallography Open Database and relaxing it with the learned potential PET-OMat"}, "ground_state": {"method": "r²SCAN+rVV10", "program": "dft", "energy_above_hull_meV_per_atom": 14, "magnetic_order": "none"}, "notes_on_the_results": {"notes": ["Every transition is moved up by 0.72 eV, which makes the least direct gap 5.27 eV, as in HSE06. That is also its band gap.", "The transition across r²SCAN+rVV10's least direct gap, at Γ, is forbidden or nearly so: its Kane energy 2|p|²/m is under 0.01 eV. The first transition at that point whose mean Kane energy is 1 eV or more lies 0.49 eV higher.", "Some polarisation reaches 1 per μm at 5.50 eV, and at 5.76 eV all of them do, a spread of 0.26 eV. The first polarisation lies at 4° from c and the last perpendicular to the bc plane, 88° apart.", "Up to 12 eV, the mean ε₂, smoothed by 0.1 eV, has peaks of 4.0 at 6.6 eV, 4.5 at 8.6 eV and 4.4 at 9.7 eV.", "Spin–orbit coupling, which is left out, narrows the least direct gap by 0.08 eV, and may move the onsets by as much."]}, "run_times": {"this_property": ["HSE06 single point with band energies (9 atoms, 16 k-points, bands at 3 k-points): 17 s on 16 vCPUs (Intel Xeon).", "r²SCAN+rVV10 single point with independent-particle optics (9 atoms, 60 k-points, 105 bands, k·p interpolation between the k-points): 92 s on 4 vCPUs (Intel Xeon).", "r²SCAN+rVV10 single point with independent-particle optics (9 atoms, 60 k-points, 1 k-point for the optics, 42 empty bands): 44 s on 4 vCPUs (Intel Xeon).", "Together these used 14 vCPU-minutes."]}}